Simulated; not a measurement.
{"formula": "K3CaCd2F9", "space_group": "P-3m1", "property": "Bader charges", "method": {"name": "r²SCAN, with Bader's analysis of the density", "program": "our DFT code", "known_error": "In our tests on over 100 crystals, our DFT code's and VASP's mean charges of an element differed by 0.01 e in the median, and by about 0.3 e at most, in perchlorates, where our DFT code's match a calculation with all the electrons."}, "notes": ["A Bader charge is not an oxidation state: in a salt it's usually smaller, and in an alloy it also counts how the atoms share the space.", "Our own script averages the atoms' charges, and gives any maximum of the density on a bond between two like atoms of a non-metal or metalloid to those atoms.", "The remaining notes are on the crystal's structure and ground state.", "The gap of a halide in r²SCAN is typically 25 to 35% too narrow, by our tests."], "structure": {"cell": {"a": 6.211, "c": 7.634}, "sites": [["K", "1a", 0, 0, 0], ["K", "2d", "1/3", "2/3", 0.3127], ["Ca", "1b", 0, 0, 0.5], ["Cd", "2d", "1/3", "2/3", 0.8312], ["F", "3e", 0.5, 0, 0], ["F", "6i", 0.1648, 0.8352, 0.671]], "relaxed_in": "r²SCAN", "starting_structure": "a calculated one from the Alexandria database"}, "values": {"mean_charges_e": {"K": 0.91, "Ca": 1.65, "Cd": 1.49, "F": -0.82}, "mean_basin_volumes_Å3": {"K": 21.5, "Ca": 11.1, "Cd": 13.7, "F": 16.9}}, "ground_state": {"method": "r²SCAN", "program": "our DFT code", "energy_above_hull_meV_per_atom": 27, "magnetic_order": "none"}, "run_times": {"this_property": ["Our DFT code, r²SCAN single point with Bader charges (15 atoms, 144 k-points): 22 s on 4 vCPUs (Intel Xeon)."]}}